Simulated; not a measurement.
{"formula": "Ba5Bi3F", "space_group": "I4/mcm", "property": "lattice thermal conductivity", "of": {"temperature_K": 600}, "method": {"name": "the phonons' Boltzmann equation with three-phonon, four-phonon and isotope scattering, and wave-like tunnelling between branches, on forces from r²SCAN+rVV10", "program": "The DFT code, phono3py 4.13 and FourPhonon 1.3, with our own scripts for the force constants", "known_error": "In our tests near 300 K, some in PBEsol, crystals that were too anharmonic for this method or had imaginary modes came out at 0.3 to 4 times the measured value."}, "notes": ["The crystal is taken as perfectly ordered, and any mixing of its elements on one kind of site, as in a solid solution, would usually lower the conductivity, and greatly if their masses differ widely.", "An element's sites are numbered in the order in which the structure lists them.", "Wavevectors q are in the reciprocal axes of the conventional cell.", "The vibrations are calculated without spin–orbit coupling, which can shift them with such heavy atoms.", "The remaining notes are on the crystal's structure and ground state.", "The ground state's two gaps alone don't show whether spin–orbit coupling has inverted the bands.", "Without spin–orbit coupling, the gap in r²SCAN+rVV10 of a compound of Pb, Bi or Po can be far wider than the real one, as it is in PbTe and Bi₂Te₃.", "With spin–orbit coupling a gap in r²SCAN+rVV10 is usually too narrow, unless the bands are inverted, so it needn't be nearer the real one than the gap without."], "caution": "Some of these results are doubtful; see the notes after them.", "structure": {"cell": {"a": 9.54, "c": 15.502}, "sites": [["Ba", "4c", 0, 0, 0], ["Ba", "16l", 0.152, 0.652, 0.1434], ["Bi", "4a", 0, 0, 0.25], ["Bi", "8h", 0.3482, 0.8482, 0], ["F", "4b", 0, 0.5, 0.25]], "relaxed_in": "r²SCAN+rVV10", "starting_structure": "a calculated one from the Alexandria database"}, "values": {"conductivity_W_per_m_K": null}, "ground_state": {"method": "r²SCAN+rVV10", "program": "dft", "energy_above_hull_meV_per_atom": 0, "magnetic_order": "none"}, "notes_on_the_results": {"notes": ["The conductivity isn't settled, since at 600 K the calculated widths of its phonons are on average 10.3% of their frequencies, and we trust this perturbation theory only up to 8%. Without four-phonon scattering, whose calculated rates are unsure once they are so high, the mean width would be 5.3%. The fitted force constants give no imaginary phonon.", "The solution itself came to 0.30 W/(m K), as a mean over directions. That and the figures below may be far off, and count as no values. In our tests, crystals that were too anharmonic mostly came out at 0.4 to 0.9 times their measured conductivities, but CuI at 4 times. The force constants were fitted to the forces in 66 randomly displaced supercells, with Born charges found by perturbation theory with r²SCAN.", "By direction, the solution came to 0.30 W/(m K) in the plane of a and b, and 0.28 along c.", "The heat capacity is 1.05 MJ/(m³ K). In displacements as large as classical thermal motion's, the cubic forces are 30% of the harmonic ones. The strongest bonds set that figure, which says little of a loosely held atom. Over all the modes, most of which carry little heat, the phonons' widths are on average 10.3% of their frequencies, and would be 5.3% without four-phonon scattering. Four-phonon collisions make 25% of the scattering of those that carry the heat.", "Half of the heat is carried by phonons below 22 cm⁻¹, and nine tenths below 80, in a spectrum that reaches 251 and whose widest gap runs from 140 to 207. Half is carried by free paths of over 3.8 nm, in modes that hold 0.82% of the heat capacity. Half is carried by phonons that are faster than 1.4 km/s, and half by those that live longer than 2.4 ps. These medians follow whichever modes still carry the heat, so more scattering can raise them.", "By frequency, in steps of 10 cm⁻¹ from zero, the shares of the heat are 13, 30, 17, 9, 4, 6, 7, 5, 4 and 3%, with 4% above 100. By branch, counted from the lowest at each wavevector, the first 6 carry 16, 22, 22, 6, 1 and 2%, and the other 48 together 31%.", "These are the 8 modes with the largest shares of the heat on this mesh of 490 wavevectors, each with its number of equivalent wavevectors, its frequency, speed and lifetime, and their joint share: branch 3 at q = (1/7, 0, 0), ×4, 14 cm⁻¹, 2.8 km/s, 11 ps, 5.5%; branch 2 at q = (1/7, 0, 0), ×4, 9 cm⁻¹, 1.9 km/s, 24 ps, 5.2%; branch 3 at q = (1/7, 1/7, 0), ×4, 21 cm⁻¹, 2.8 km/s, 8.5 ps, 3.4%; branch 3 at q = (1/7, 0, 1/5), ×8, 19 cm⁻¹, 2.7 km/s, 4.7 ps, 3.4%; branch 2 at q = (1/7, 0, 1/5), ×8, 12 cm⁻¹, 1.8 km/s, 10 ps, 3.3%; branch 1 at q = (1/7, 0, 1/5), ×8, 10 cm⁻¹, 1.4 km/s, 14 ps, 2.7%; branch 1 at q = (1/7, 0, 0), ×4, 9 cm⁻¹, 1.7 km/s, 13 ps, 2.3%; branch 3 at q = (0, 0, 1/5), ×2, 11 cm⁻¹, 2.5 km/s, 12 ps, 1.9%. The modes nearest Γ also stand for the longer waves that the mesh misses, so their shares, and those of the lowest frequencies, depend on the mesh. The four-phonon rates are sampled at random, so the lifetime and share of a mode that is scattered mostly that way can be far off.", "It would be 22% higher without four-phonon scattering, the same with one isotope of each element, and the same by relaxation times. Tunnelling between modes gives 50% of it, or 0.15 W/(m K), which is left out of the shares of the heat above. Our own correction for the longest sound waves, which phono3py's mesh samples poorly, gives 7% of the conductivity. In grains of 100 nm, whose walls scatter every phonon, it is 0.28 W/(m K), or 93% as much. That includes 0.15 W/(m K) of tunnelling, which was calculated again with the walls' scattering added to the modes' widths. Of the heat in those grains, tunnelling aside, half is carried below 27 cm⁻¹ and nine tenths below 82, and the lowest three branches carry 56%. With tunnelling, the conductivity within such a grain is 0.29 W/(m K) along a, 0.29 along b and 0.27 along c. Tunnelling isn't calculated again for the mean values without four-phonon scattering and with one isotope of each element, but is held at 0.15 W/(m K).", "By the fitted force constants, the lowest optical mode at Γ is 32 cm⁻¹, with 100% of its kinetic energy on Ba (67% on Ba1 and 33% on Ba2); and the lowest mode of the waves that double the cell, at the zone-boundary point q = (0, 0, 1), is 8 cm⁻¹, with 93% of its kinetic energy on Ba (48% on Ba2 and 45% on Ba1). Under 40 cm⁻¹ the fit can be off by tens of cm⁻¹, and can hide a weak instability. A mode can be low because its atoms are heavy, so these shares needn't show which atom is held most loosely.", "At 600 K its phonons are strongly damped. Heat then also shifts their frequencies, which is left out, and can change the value by a third or more.", "A separate calculation of its harmonic spectrum, by frozen waves, found no imaginary mode at its own wavevectors."]}, "run_times": {"this_property": ["Drawing of randomly displaced supercells: 2 s on 4 vCPUs (AMD EPYC).", "r²SCAN+rVV10 single point, 70 runs: from 15 s (54 atoms, 4 k-points) to 2.1 min (90 atoms, 12 k-points) on 16 vCPUs, summing to 33 min.", "r²SCAN DFPT permittivity and Born charges with their ground state (18 atoms, 32 k-points, 686-point k-mesh for the density and further k-points of its own for the field's response): 5.5 min on 16 vCPUs (AMD EPYC).", "phono3py and FourPhonon, phonon Boltzmann transport with three-phonon scattering and randomly sampled four-phonon processes, after a fit of force constants to given forces (18 atoms, 490 three-phonon q-points): 3.0 min on 16 vCPUs (AMD EPYC).", "Together these used 11 vCPU-hours."]}}